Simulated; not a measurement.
{"series": "β-Hydride elimination from Et in SnEtZ3, in the gas", "what_changes": "the ligand Z, which stays", "about": "These values are gathered from the members' own records, and the series may have further members that aren't given here. A pair of members is compared in the methods that have both. The methods disagree on it if two put it in opposite orders, each by more than any stated margin, and it's otherwise too close to tell if one is within that margin. Signs are counted likewise. A percentage is null where the mean size is within the margin. Agreement between methods doesn't show that they're right.", "quantities": [{"quantity": "the reaction's enthalpy at 298 K, in kJ/mol", "methods_and_checks": ["Single points, in Gaussian bases, on PBE0-D3(BJ) structures, with shared vibrational and spin–orbit terms. CCSD(T) is in a triple-zeta basis, with MP2's correction to quadruple zeta. A member may never have been made. The check that follows covers only the members that are marked as within it. On 16 measured enthalpies of reductive elimination (of H2, CH4, SiH4 or a halogen, mostly from groups 13 and 14), ωB97M-V is off by a mean of 11 kJ/mol (3.7%), and passes the marks that were set beforehand."], "members": [{"member": "SnH3Et (Z = H)", "ωB97M-V": 103.4, "PBE0-D3(BJ)": 117.1, "r²SCAN-D4": 108.3, "ωB97M(2)": 106.0, "CCSD(T)": 102.6}, {"member": "SnMe3Et (Z = Me)", "ωB97M-V": 106.1, "PBE0-D3(BJ)": 119.0, "r²SCAN-D4": 110.1, "ωB97M(2)": 108.5, "CCSD(T)": 105.6}, {"member": "SnEt4 (Z = Et)", "ωB97M-V": 107.3, "PBE0-D3(BJ)": 119.8, "r²SCAN-D4": 110.5, "ωB97M(2)": 109.6, "CCSD(T)": 106.7}, {"member": "SnEtCl3 (Z = Cl)", "ωB97M-V": 132.1, "PBE0-D3(BJ)": 147.1, "r²SCAN-D4": 139.4, "ωB97M(2)": 135.5, "CCSD(T)": 132.3}], "agreement": {"margin": 4.0, "all methods": {"on_each_member's_sign": {"agree": 4, "disagree": 0}, "on_each_pair's_order": {"agree": 3, "disagree": 0, "too_close_to_tell": 3}}, "PBE0-D3(BJ) against ωB97M-V": {"on_each_member's_sign": {"agree": 4, "disagree": 0}, "on_each_pair's_order": {"agree": 3, "disagree": 0, "too_close_to_tell": 3}, "mean_difference": 13.5, "mean_absolute_difference_as_percent_of_the_mean_size": 12.1, "mean_absolute_difference_in_changes_between_members_as_percent_of_their_mean_size": 9.5}, "r²SCAN-D4 against ωB97M-V": {"on_each_member's_sign": {"agree": 4, "disagree": 0}, "on_each_pair's_order": {"agree": 3, "disagree": 0, "too_close_to_tell": 3}, "mean_difference": 4.85, "mean_absolute_difference_as_percent_of_the_mean_size": 4.3, "mean_absolute_difference_in_changes_between_members_as_percent_of_their_mean_size": 15.1}, "ωB97M(2) against ωB97M-V": {"on_each_member's_sign": {"agree": 4, "disagree": 0}, "on_each_pair's_order": {"agree": 3, "disagree": 0, "too_close_to_tell": 3}, "mean_difference": 2.68, "mean_absolute_difference_as_percent_of_the_mean_size": 2.4, "mean_absolute_difference_in_changes_between_members_as_percent_of_their_mean_size": 4.0}, "CCSD(T) against ωB97M-V": {"on_each_member's_sign": {"agree": 4, "disagree": 0}, "on_each_pair's_order": {"agree": 3, "disagree": 0, "too_close_to_tell": 3}, "mean_difference": -0.425, "mean_absolute_difference_as_percent_of_the_mean_size": 0.5, "mean_absolute_difference_in_changes_between_members_as_percent_of_their_mean_size": 3.6}}}, {"quantity": "the saddle point's enthalpy over the separate reactants at 298 K, in kJ/mol", "methods_and_checks": ["Single points, in Gaussian bases, on PBE0-D3(BJ) structures, with shared vibrational and spin–orbit terms. CCSD(T) is in a triple-zeta basis, with MP2's correction to quadruple zeta. A member may never have been made. The check that follows covers only the members that are marked as within it. A check on 9 measured activation energies (of β-hydride elimination from alkyls of B, Al and Ga, and of the decay of SiH4, Si2H6 and GeH4) missed its marks, as only 5 gave a saddle in PBE0. With ωB97M-V added for such saddles, 9 of the same cases give one, and ωB97M-V is off by a mean of 10 kJ/mol (6.3%), and most on Si2H6, whose saddle lies under its products. Its changes between like molecules are 83% off, and too few are clear for a verdict."], "members": [{"member": "SnH3Et (Z = H)", "ωB97M-V": 350.7, "PBE0-D3(BJ)": 342.0, "r²SCAN-D4": 330.3, "ωB97M(2)": 358.5, "CCSD(T)": 354.5}, {"member": "SnMe3Et (Z = Me)", "ωB97M-V": 330.6, "PBE0-D3(BJ)": 322.4, "r²SCAN-D4": 306.7, "ωB97M(2)": 336.3, "CCSD(T)": 333.1}, {"member": "SnEt4 (Z = Et)", "ωB97M-V": 314.1, "PBE0-D3(BJ)": 304.6, "r²SCAN-D4": 291.0, "ωB97M(2)": 319.4, "CCSD(T)": 319.1}, {"member": "SnEtCl3 (Z = Cl)", "ωB97M-V": 313.0, "PBE0-D3(BJ)": 309.3, "r²SCAN-D4": 297.5, "ωB97M(2)": 318.2, "CCSD(T)": 317.9}], "agreement": {"margin": 4.0, "all methods": {"on_each_member's_sign": {"agree": 4, "disagree": 0}, "on_each_pair's_order": {"agree": 5, "disagree": 0, "too_close_to_tell": 1}}, "PBE0-D3(BJ) against ωB97M-V": {"on_each_member's_sign": {"agree": 4, "disagree": 0}, "on_each_pair's_order": {"agree": 5, "disagree": 0, "too_close_to_tell": 1}, "mean_difference": -7.53, "mean_absolute_difference_as_percent_of_the_mean_size": 2.3, "mean_absolute_difference_in_changes_between_members_as_percent_of_their_mean_size": 13.8}, "r²SCAN-D4 against ωB97M-V": {"on_each_member's_sign": {"agree": 4, "disagree": 0}, "on_each_pair's_order": {"agree": 5, "disagree": 0, "too_close_to_tell": 1}, "mean_difference": -20.7, "mean_absolute_difference_as_percent_of_the_mean_size": 6.3, "mean_absolute_difference_in_changes_between_members_as_percent_of_their_mean_size": 21.5}, "ωB97M(2) against ωB97M-V": {"on_each_member's_sign": {"agree": 4, "disagree": 0}, "on_each_pair's_order": {"agree": 5, "disagree": 0, "too_close_to_tell": 1}, "mean_difference": 6.0, "mean_absolute_difference_as_percent_of_the_mean_size": 1.8, "mean_absolute_difference_in_changes_between_members_as_percent_of_their_mean_size": 6.3}, "CCSD(T) against ωB97M-V": {"on_each_member's_sign": {"agree": 4, "disagree": 0}, "on_each_pair's_order": {"agree": 5, "disagree": 0, "too_close_to_tell": 1}, "mean_difference": 4.05, "mean_absolute_difference_as_percent_of_the_mean_size": 1.2, "mean_absolute_difference_in_changes_between_members_as_percent_of_their_mean_size": 6.6}}}]}